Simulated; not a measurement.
{"formula": "Mg2SiSe4", "space_group": "Pnma", "property": "point defect", "of": {"defect": "Se vacancy", "site": ["Se", "8d", 0.1673, 0.5212, 0.2491]}, "method": {"name": "DD-RSH-CAM supercell at one k-point, with the atoms held where r²SCAN left them after a search in PBEsol, and corrected for its size", "program": "VASP 6.6.1, with our DFT code for the band gap and the permittivities, and pydefect 0.10.1 for the correction", "known_error": "Seven anion vacancies' levels were 0.2 eV from measured ones on average."}, "notes": ["Charges from +2 to 0 were calculated, in a supercell of 56 atoms whose images lie 10.0 Å apart. There, at one mean-value k-point, away from Γ, VASP relaxed nine defect structures with PBEsol, and then, with r²SCAN, the best at each charge that the defect held. A relaxation stops, often at its first step in the second functional, once it is predicted to gain under 4 meV more in the first or 8 meV in the second, and that gain is counted. One that runs out of steps may have up to 50 meV left. The size correction (after Kumagai and Oba) uses a static permittivity of 9.4 to 10.7 by axis. Of three sites it is on the one that is lowest at a charge of +2, by 0.11 and 0.13 eV in PBEsol. Its other charges were started only there, and on another site its levels may differ.", "The remaining notes are on the crystal's structure and ground state.", "The gap in r²SCAN is typically 20 to 30% too narrow, by our tests."], "caution": "Some of these results are doubtful; see the notes after them.", "structure": {"cell": {"a": 13.405, "b": 7.831, "c": 6.254}, "sites": [["Mg", "4a", 0, 0, 0], ["Mg", "4c", 0.2318, 0.25, 0.4939], ["Si", "4c", 0.4111, 0.25, 0.9045], ["Se", "4c", 0.0677, 0.25, 0.7431], ["Se", "4c", 0.4076, 0.25, 0.2646], ["Se", "8d", 0.1673, 0.5212, 0.2491]], "relaxed_in": "r²SCAN", "starting_structure": "a calculated one from the Materials Project"}, "values": {"host_band_gap_eV": 3.57, "stable_charges": [2, 1, 0], "further_charges_may_be_stable": true, "transition_levels": [{"charges": "+2/+1", "above_valence_band_eV": 1.34, "below_conduction_band_eV": 2.23}, {"charges": "+1/0", "above_valence_band_eV": 1.59, "below_conduction_band_eV": 1.98}]}, "ground_state": {"method": "r²SCAN", "program": "our DFT code", "energy_above_hull_meV_per_atom": 0, "magnetic_order": "none"}, "notes_on_the_results": {"notes": ["VASP then ran DD-RSH-CAM on three of the defect's structures and on the perfect cell, with the atoms held. Those are the states that were stable in r²SCAN or might become so, and the hybrid hasn't tested any other charge. The valence-band top is the perfect cell's highest level, moved by r²SCAN's step from its k-point to the true top, and the gap of 3.6 eV is DD-RSH-CAM's by our DFT code. DD-RSH-CAM's share of exact exchange falls from 100% at short range to 18% at long range, which is the inverse of the crystal's electronic permittivity, and is half way between at 0.4 Å.", "As the Fermi level rises through the gap, the defect's charge seems to go from +2 to +1, then 0. (+2/+1) lies 1.34 eV above the valence-band top and 2.23 eV below the conduction-band bottom. (+1/0) lies 1.59 eV above the valence-band top and 1.98 eV below the conduction-band bottom. No negative state was found to be stable in the gap.", "Counting from the valence-band top, the study from r²SCAN's energies, in HSE06's gap of 3.1 eV, has (+2/+1) at 0.94 eV; (+1/0) at 1.20 eV. That puts (+2/+1) 2.13 eV and (+1/0) 1.87 eV below HSE06's conduction-band bottom.", "At a charge of +2, its nearest Si (at first 2.29 Å away) moves about 0.6 Å outwards, and its 3 nearest Mg (at first 2.75 Å away) move about 0.3 Å outwards. At a charge of +1, with one unpaired electron and 46% of the atoms' spin on one Si, its nearest Si (at first 2.29 Å away) moves about 0.05 Å outwards, and its 3 nearest Mg (at first 2.75 Å away) move about 0.25 Å outwards. At a charge of 0, its nearest Si (at first 2.29 Å away) moves about 0.4 Å inwards, and its 3 nearest Mg (at first 2.75 Å away) move about 0.2 Å outwards.", "No run was made at a negative charge, since the search stops where PBEsol shows no level of the defect's own for more electrons, so such a state isn't ruled out.", "The study in r²SCAN has these doubts, which the hybrid hasn't tested. With the Fermi level at the conduction-band bottom, Si on Se's site and a distant vacancy of Si together cost 0.7 eV less, so there this vacancy may turn into such a pair. A separate search, for the crystal's doping limits, found this defect lower, with a formation energy at the valence-band top of 8.00 eV at a charge of −2, though perhaps on another site. So a stable charge or a level may be missing or wrong here."]}, "run_times": {"this_property": ["Our DFT code, r²SCAN DFPT permittivity and Born charges with their ground state (28 atoms, 24 k-points, further k-points of its own for the field's response): 80 s on 16 vCPUs (AMD EPYC).", "Our DFT code, RPA@r²SCAN dielectric matrix at one q-point with its ground state (28 atoms, 2 k-points, 2,739 empty bands, 100 eV screening cutoff): 2.8 min on 16 vCPUs (AMD EPYC).", "Our DFT code, DD-RSH-CAM single point (28 atoms, 18 k-points): 2.8 min on 32 vCPUs (AMD EPYC).", "Our DFT code, r²SCAN single point (28 atoms, 18 k-points): 23 s on 4 vCPUs (AMD EPYC).", "Our DFT code, HSE06 single point (28 atoms, 18 k-points): 1.9 min on 32 vCPUs (AMD EPYC).", "Our DFT code, r²SCAN single point with band energies (28 atoms, 32 k-points, bands at 4 k-points): 14 s on 16 vCPUs (AMD EPYC).", "Our DFT code, r²SCAN DFPT Γ-point phonons, permittivity and Born charges with their ground state (28 atoms, 24 k-points, further k-points of its own for the field's response): 3.7 min on 16 vCPUs (AMD EPYC).", "pydefect, finite-size charge corrections, 10 runs: 2 to 3 s each on 4 vCPUs, summing to 22 s.", "Its runs, timed or not, include those on the perfect crystal, and the semilocal search for the defect's structures."]}}